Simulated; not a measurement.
{"formula": "SmCuO2", "space_group": "R-3m", "property": "electronic permittivity and Born charges", "method": {"name": "HSE06 perturbation theory, with the ions held, on the structure from r²SCAN", "program": "our DFT code", "known_error": "In our tests of HSE06 on 19 crystals without moments, the electronic permittivity was typically 2% from the measured one, and at worst 35% too low, but no tested crystal had 4f in the core."}, "notes": ["The indices and the reflectance, at normal incidence, hold well below the gap and above the vibrations, and the polarisability is by Clausius and Mossotti's relation. A single permittivity is a mean over directions, and the single index and the reflectance follow from the mean electronic permittivity. The principal indices are listed lowest first, and the birefringence is their spread.", "Tensors have x along a and y in the plane of a and b, and a Born tensor is that of the atom at its site's listed position, with a row for each direction of the field.", "The structure's stability wasn't tested in HSE06.", "The remaining notes are on the crystal's structure and ground state.", "Sm is calculated as trivalent, with its 4f electrons held in the core, so their moment and levels are left out. Its PAW file is pslibrary's, regenerated with an added f projector that was set by agreement with VASP.", "r²SCAN binds monovalent Cu in oxides too weakly against divalent Cu and the metal, by about 0.1 eV for each Cu atom in our test against measurement. So it makes Cu₂O unstable against CuO and Cu, though the real one is stable. Sm's empty 4f level may really lie below the conduction band, and narrow the gap.", "r²SCAN puts Cu's and Ag's filled d levels too high, so such a compound's gap is typically 0.8 to 1.5 eV too narrow, and can close."], "values": {"electronic_permittivity": 4.1, "refractive_index": 2.02, "principal_refractive_indices": [1.933, 2.069, 2.069], "birefringence": 0.136, "reflectance_below_the_gap": 0.115, "electronic_polarisability_Å3_per_formula_unit": 7.99, "electronic_permittivity_tensor": [[4.28, 0, 0], [0, 4.28, 0], [0, 0, 3.74]], "born_charges_e": [{"site": "Sm", "mean": 4.0, "tensor": [[4.39, 0, 0], [0, 4.39, 0], [0, 0, 3.22]]}, {"site": "Cu", "mean": 0.38, "tensor": [[-0.1, 0, 0], [0, -0.1, 0], [0, 0, 1.33]]}, {"site": "O", "mean": -2.19, "tensor": [[-2.14, 0, 0], [0, -2.14, 0], [0, 0, -2.27]]}]}, "structure": {"cell": {"a": 3.664, "c": 17.006}, "sites": [["Sm", "3a", 0, 0, 0], ["Cu", "3b", 0, 0, 0.5], ["O", "6c", 0, 0, 0.3941]], "relaxed_in": "r²SCAN", "starting_structure": "a measured one from the Crystallography Open Database"}, "ground_state": {"method": "r²SCAN", "program": "our DFT code", "energy_above_hull_meV_per_atom": 35, "magnetic_order_without_4f_moments": "none"}, "run_times": {"this_property": ["Our DFT code, HSE06 single point (4 atoms, 64 k-points): 15 s on 16 vCPUs (AMD EPYC).", "Our DFT code, HSE06 DFPT permittivity and Born charges with their ground state (4 atoms, 64 k-points, 256-point k-mesh for the field's response in a reduced basis, 1,568-point k-mesh for the sum of the electric susceptibility, 4×4×4 k-mesh for the exact exchange in that response): 5.0 min on 32 vCPUs (AMD EPYC).", "Together these used 2.7 vCPU-hours."]}}